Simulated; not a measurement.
{"formula": "HgCdTe2", "space_group": "Cm", "property": "spontaneous polarisation and its reversal", "method": {"name": "r²SCAN+rVV10, with a search for a non-polar structure from which the Berry phase could be followed, at 0 K", "program": "The DFT code, with our own scripts for that search", "known_error": "The error of these figures isn't known, since our tests against measurement counted no such run."}, "notes": ["The search went on to far references, which take a large shear, or a shift of over 1.2 Å for some atom or 0.56 Å as a root mean square.", "Of two far references that were found, DFT was given only the one that a learned potential, PET-OMat, chose after relaxing each itself. No value here is the potential's.", "The values leave out spin–orbit coupling.", "The remaining notes are on the crystal's structure and ground state.", "The ground state's two gaps alone don't show whether spin–orbit coupling has inverted the bands.", "With spin–orbit coupling a gap in r²SCAN+rVV10 is usually too narrow, unless the bands are inverted, so it needn't be nearer the real one than the gap without."], "caution": "The crystal's structure or ground state is in some doubt; see the notes after the results.", "values": {"spontaneous_polarisation_μC_per_cm2": null, "switching_barrier_upper_bound_meV_per_atom": null, "polar_well_depth_upper_bound_meV_per_atom": null, "ideal_switching_field_upper_bound_MV_per_cm": null}, "structure": {"cell": {"a": 17.09, "b": 4.605, "c": 7.965, "beta": 117.7}, "sites": [["Hg", "2a", 0, 0, 0], ["Hg", "2a", 0.25, 0, 0.5845], ["Cd", "2a", 0.4999, 0, 0.4989], ["Cd", "2a", 0.7499, 0, 0.0842], ["Te", "2a", 0.1871, 0, 0.1875], ["Te", "2a", 0.437, 0, 0.77], ["Te", "2a", 0.6866, 0, 0.688], ["Te", "2a", 0.9367, 0, 0.271]], "relaxed_in": "r²SCAN+rVV10", "starting_structure": "a calculated one from the Alexandria database"}, "ground_state": {"method": "r²SCAN+rVV10", "program": "dft", "energy_above_hull_meV_per_atom": 9, "magnetic_order": "none"}, "notes_on_the_results": {"notes": ["No polarisation or barrier is given. The reference is a non-polar structure halfway to the reversed crystal, but a point on the way to it couldn't be calculated. Each atom is taken straight to a nearby place of its kind in the reversed copy, so routes on which a group turns far, and most on which layers slide, aren't tried.", "Relaxed with its symmetry held, the reference has space group C2/m, and came out 59.9 meV per atom above the crystal.", "With its own axes and origin, it has a = 15.279 Å, b = 4.557 Å, c = 7.947 Å and beta = 101.82°, with Hg at 4i (0.1291, 0, 0.1859), Cd at 4i (0.4433, 0, 0.2794), Te at 4i (0.1509, 0, 0.8557) and Te at 4i (0.3691, 0, 0.6075).", "The calculations for this reference didn't settle, so no depth is given for the polar well.", "A far one, in space group P-1, lies 95.1 meV per atom above the crystal. It gives no polarisation, since it has no gap, or one under 0.15 eV, in r²SCAN+rVV10 (whose gaps are usually too narrow).", "The remaining notes are on the crystal's structure and ground state.", "Another structure of this formula, one from the Materials Project in space group R3m, lies 5 meV per atom below the crystal.", "In r²SCAN+rVV10, a gap as narrow as this crystal's is often half the real one, or less."]}, "run_times": {"this_property": ["r²SCAN+rVV10 relaxation, 5 runs (8 atoms): from 10 s (80 k-points, 4 steps) to 36 s (64 k-points, 24 steps) on 16 vCPUs (AMD EPYC), summing to 98 s.", "r²SCAN+rVV10 single point with band energies (8 atoms, 80 k-points, bands at 141 k-points): 11 s on 16 vCPUs (AMD EPYC).", "r²SCAN+rVV10 single point with band energies (8 atoms, 80 k-points, bands at 5 k-points): 13 s on 4 vCPUs (AMD EPYC).", "r²SCAN+rVV10 single point with Berry-phase polarisation, 4 runs (8 atoms, 196 k-points): 35 to 70 s each on 16 vCPUs, summing to 3.4 min.", "r²SCAN+rVV10 single point with Berry-phase polarisation, with its SCF unconverged, 2 runs (8 atoms, 196 k-points): 2.2 to 6.0 min each on 16 vCPUs (AMD EPYC).", "The learned potential PET-OMat, screening of polarisation-switching paths (8 atoms, 2 paths): 13 s on 4 vCPUs (AMD EPYC).", "r²SCAN+rVV10 single point (8 atoms, 396 k-points): 15 s on 16 vCPUs (AMD EPYC).", "Together these used 3.7 vCPU-hours."]}}